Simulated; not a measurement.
{"formula": "EuWO4", "space_group": "I4_1/a", "property": "relaxed structure and ground state", "method": {"name": "PBE0", "program": "our DFT code", "in_general": "The crystal is relaxed with density functional theory in our DFT code, a plane-wave PAW code, using PBE0, a hybrid functional with a quarter of exact exchange, with spin. DFT starts from a learned potential's guess (PET-MAD or PET-OMat) where that lies near the starting structure, and from the starting structure too where the guess goes far. A few collinear magnetic orders are tried wherever a moment survives, and the relaxation keeps the starting symmetry unless such an order lowers it. All this is at 0 K, for perfectly ordered crystals, without zero-point energy, spin–orbit coupling, a Hubbard U or long-range dispersion forces. Here r²SCAN relaxes each crystal first and searches its magnetic orders. PBE0 then relaxes it again on a coarser k-mesh, and its energy is corrected to the usual mesh by the change that r²SCAN shows between the two. In HSE06, where we tested it, that leaves an error of about 2 meV per atom in an insulator, and up to 20 in a metal. Where both functionals give a crystal no moments and a gap of over 0.15 eV, and r²SCAN shows that the coarser mesh displaces its structure, that is corrected in the same way.", "caveats": ["With divalent europium a hybrid's gap can depend on the code. In HSE06, on the same structures of 18 such crystals, VASP's gap was 6 to about 75% narrower than that of our DFT code, with a median of 13%. The difference was mostly about 0.2 eV, so it matters most in narrow gaps. Our DFT code is probably nearer to HSE06's own result, since its all-electron and PAW gaps agreed within 3% in three such crystals, though no independent code has confirmed that."]}, "notes": ["Eu's 4f electrons are in the valence. Functionals often place such levels poorly, and we haven't tested PBE0 on them."], "structure": {"origin_choice": 2, "cell": {"a": 5.443, "c": 11.97}, "sites": [["Eu", "4a", 0, 0.25, 0.125], ["W", "4b", 0, 0.25, 0.625], ["O", "16f", 0.1384, 0.0153, 0.707]], "relaxed_in": "PBE0", "starting_structure": "a calculated one from the Open Quantum Materials Database", "before_relaxation": {"space_group": "I4_1/a", "origin_choice": 2, "cell": {"a": 5.283, "c": 11.446}, "sites": [["Eu", "4a", 0, 0.25, 0.125], ["W", "4b", 0, 0.25, 0.625], ["O", "16f", 0.154, 0.0097, 0.7117]]}}, "values": {"volume_Å3_per_atom": 14.78, "density_g_per_cm3": 7.49, "formation_energy_eV_per_atom": -2.668, "band_gap_eV": 2.95, "least_direct_gap_eV": 2.96, "magnetic_order": "ferromagnetic", "net_spin_moment_μB_per_formula_unit": 7.0, "largest_atomic_spin_moment_μB": 6.81}, "notes_on_the_results": {"notes": ["Relaxed EuWO₄: space group I4_1/a, 12 atoms in the primitive cell, 14.78 Å³ per atom, 7.49 g/cm³", "Neighbours: Eu has 8 O (4 at 2.59 and 4 at 2.63 Å) [EuO₈ triangular dodecahedron]. W has 4 O at 1.78 Å [WO₄ tetrahedron]. O has 1 W at 1.78 Å and 2 Eu at 2.59 and 2.63 Å. The shortest Eu–W distance is 3.85 Å.", "Formation energy: −2.668 eV per atom, from distorted bcc Eu (space group Cmme, antiferromagnetic in the lowest state that our search found in PBE0), bcc W (space group Im-3m) and O₂ molecules.", "Magnetism: ferromagnetic, with a net moment of 7.00 μB per formula unit (μ₀M = 0.920 T). The moments within atomic spheres, whose radii are about 0.4 of each atom's shortest bond and so grow with it, are Eu 6.81 μB. r²SCAN searched the magnetic orders from six collinear starts, and its best with opposed spins was then relaxed in PBE0, as were parallel spins. In PBE0 it lies 0.0 meV per Eu below them, which is too little to rank them. In r²SCAN itself, the best order with opposed spins lies 4.7 meV per Eu above parallel spins.", "r²SCAN had relaxed the crystal to 14.15 Å³ per atom.", "Band gap (PBE0): 2.95 eV, indirect, from the zone-boundary point k = (0.5, 0.5, 0) to Γ. Both edges belong to the majority spin. The least direct gap within one spin is 2.96 eV, at Γ. On this structure r²SCAN's gap is 0.46 eV, and direct. Here k is in the reciprocal axes of the conventional cell."]}, "run_times": {"this_calculation": ["The learned potential PET-OMat, first guess at the structure, which DFT may not use (12 atoms): 13 s on 4 vCPUs (AMD EPYC).", "Our DFT code, r²SCAN single point, 7 runs (12 atoms, spin-polarised): from 6 s (75 k-points, light settings) to 53 s (200 k-points) on 4 vCPUs, summing to 2.6 min.", "Our DFT code, r²SCAN single point, 8 runs (spin-polarised): from 6 s (12 atoms, 256 k-points) to 15 s (24 atoms, 128 k-points) on 16 vCPUs (AMD EPYC), summing to 79 s.", "Our DFT code, r²SCAN relaxation (12 atoms, 128 k-points, spin-polarised, 5 steps): 9 s on 16 vCPUs (AMD EPYC).", "Our DFT code, PBE0 single point, 3 runs (spin-polarised): from 22 s (12 atoms, 4×4×4 k-mesh) to 3.4 min (24 atoms, 32 k-points) on 16 vCPUs, summing to 4.2 min.", "Our DFT code, PBEsol+U single point, 2 runs (spin-polarised): 10 s (12 atoms, 16 k-points) and 20 s (24 atoms, 8 k-points) on 4 vCPUs (Intel Xeon).", "Our DFT code, PBE0 single point, 2 runs (spin-polarised): 1.7 min (12 atoms, 4×4×4 k-mesh) and 7.8 min (24 atoms, 32 k-points) on 16 vCPUs.", "Our DFT code, PBE0 relaxation, 2 runs (spin-polarised): 88 s (12 atoms, 4×4×4 k-mesh, 5 steps) and 3.6 min (24 atoms, 32 k-points, 6 steps) on 16 vCPUs (AMD EPYC).", "Our DFT code, r²SCAN single point with band energies, 2 runs (12 atoms, 200 k-points, spin-polarised): 6 s (bands at 18 k-points) and 9 s (bands at 97 k-points) on 16 vCPUs (AMD EPYC).", "Our DFT code, PBE0 single point with band energies (12 atoms, 4×4×4 k-mesh, bands at 2 k-points, spin-polarised): 35 s on 16 vCPUs (AMD EPYC).", "Together these used 5.8 vCPU-hours."]}}